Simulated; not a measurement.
{"formula": "Ba2MgAu4Sb3", "space_group": "P-4m2", "property": "Mössbauer parameters", "of": {"nucleus": "121Sb"}, "method": {"name": "r²SCAN+rVV10", "program": "dft", "known_error": "In our tests its isomer shifts missed 16 measured ones by 0.5 mm/s on average, and its quadrupole couplings missed 83 measured ones of various elements, three of them Sb's, by 10% in the median."}, "notes": ["The parameters are for atoms at rest. Velocities are for the γ ray of 37.13 keV. The coupling is eQVzz, for the ground level's tabulated quadrupole moment Q of −543 mb (Stone, IAEA, INDC(NDS)-0833, 2021). A site's number counts its element's sites in the structure's order.", "The isomer shift is against InSb, from the density at the nucleus by a straight line that is fitted to the measured shifts of 16 sites. In our tests that line put InSb itself at +0.47 mm/s, and not at zero. How well it ranks similar crystals hasn't been tested.", "Spin–orbit coupling is left out, which can move the gradients at and beside Au and Sb. In our tests it moved some heavy elements' by next to nothing, and Bi's in Bi₂Se₃ by over half."], "values": {"sites": {"Sb1": {"isomer_shift_mm_per_s": 0.34, "quadrupole_coupling_mm_per_s": 5.41, "Vzz_1e21_V_per_m2": -12.3, "asymmetry": 0, "Vzz_axis": "along c"}, "Sb2": {"isomer_shift_mm_per_s": 0.44, "quadrupole_coupling_mm_per_s": -4.57, "Vzz_1e21_V_per_m2": 10.4, "asymmetry": 0.12, "Vzz_axis": "along c (towards a neighbouring Au)"}}, "mean_isomer_shift_mm_per_s": 0.41}, "structure": {"cell": {"a": 4.747, "c": 11.381}, "sites": [["Ba", "2g", 0, 0.5, 0.2644], ["Mg", "1a", 0, 0, 0], ["Au", "1c", 0.5, 0.5, 0.5], ["Au", "1d", 0, 0, 0.5], ["Au", "2g", 0, 0.5, 0.8723], ["Sb", "1b", 0.5, 0.5, 0], ["Sb", "2g", 0, 0.5, 0.6321]], "relaxed_in": "r²SCAN+rVV10", "starting_structure": "a calculated one from the Alexandria database"}, "ground_state": {"method": "r²SCAN+rVV10", "program": "dft", "energy_above_hull_meV_per_atom": 91, "magnetic_order": "none"}, "notes_on_the_results": {"notes": ["By Löwdin's projections, Sb1's valence shell holds 1.70 s and 3.89 p electrons, of which the p orbital along the axis of Vzz holds 1.30 electrons, and the two across it 1.29 each on average; Sb2's valence shell holds 1.62 s and 3.73 p electrons, of which the p orbital along the axis of Vzz holds 1.20 electrons, and the two across it 1.27 each on average. These counts move charge from anions to cations, so they compare only between sites with like neighbours, and to about 0.03 electron. In our tests an imbalance of under 0.2 electron followed the gradient poorly. In a few test crystals an s electron was worth about −19 mm/s of shift, and a p electron +1."]}, "run_times": {"this_property": ["r²SCAN+rVV10 single point with electric field gradients, 2 runs (10 atoms): 38 s (726 k-points) and 47 s (1,440 k-points) on 16 vCPUs (Intel Xeon).", "r²SCAN+rVV10 single point (10 atoms, 384 k-points): 74 s on 4 vCPUs (Intel Xeon).", "Together these used 28 vCPU-minutes."]}}